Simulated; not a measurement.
{"formula": "Cu12GeSi3", "space_group": "P4/mmm", "property": "optical response and colour of a metal", "method": {"name": "r²SCAN", "program": "dft", "known_error": "In our tests on 21 metals, its reflectance near 633 nm missed the measured one by 4 percentage points in the median, but by 19 to 28 in copper, TiN and AuAl₂, and in an earlier test by 38 in VN."}, "notes": ["The spectrum is that of independent particles, without local fields or spin–orbit coupling. The free electrons' damping isn't calculated, but taken as 0.1 eV. The transitions between bands are smeared by 0.1 eV, and their lifetimes, which would smooth peaks and dips, are left out.", "A reflectance is a flat surface's at normal incidence, and the colour is that of its mirror reflection in daylight. They and ε are means over polarisations. The film is free-standing and has that mean ε, and the sunlight is AM1.5G. The sphere is far smaller than the wavelength, and a value for a range is a mean over photon energy.", "r²SCAN puts the filled d bands of Cu too high, so any transitions from them begin too low, in a true metal by some tenths of an eV.", "The lowest plasmon is taken as the first energy at which ε₁ rises through zero with an ε₂ under 2, or under 5 if that zero is sharp. The strongest peak of energy loss can lie far higher. Over 8 eV ε₁ often grazes zero, so the plasmon can be many eV wide, and another zero could have counted. Its energy hasn't been tested against measurement."], "structure": {"cell": {"a": 3.615, "c": 14.474}, "sites": [["Cu", "1a", 0, 0, 0], ["Cu", "1b", 0, 0, 0.5], ["Cu", "2g", 0, 0, 0.2535], ["Cu", "4i", 0, 0.5, 0.1306], ["Cu", "4i", 0, 0.5, 0.3766], ["Ge", "1c", 0.5, 0.5, 0], ["Si", "1d", 0.5, 0.5, 0.5], ["Si", "2h", 0.5, 0.5, 0.2528]], "relaxed_in": "r²SCAN", "starting_structure": "a calculated one from the Alexandria database"}, "values": {"unscreened_plasma_energy_of_free_electrons_eV": 7.85, "least_unscreened_plasma_energy_over_polarisations_eV": 7.75, "polarisation_of_plasmon_and_onset": "none, as they are those of the mean ε", "lowest_plasmon_eV": 17.96, "interband_onset_eV": null, "reflectance_percent": {"450 nm": 49, "550 nm": 77, "633 nm": 84, "650 nm": 84}, "permittivity_at_633_nm": {"ε1": -20, "ε2": 8.9}, "interband_ε2": {"0.5 eV": 21, "0.75 eV": 19, "1 eV": 26, "1.25 eV": 27, "1.5 eV": 23, "2 eV": 7.3, "3 eV": 6.7, "5 eV": 8.0}, "plasmonic_quality_−ε1/ε2_at_633_nm": 2.2, "colour_CIELAB": {"L*": 90, "a*": 0, "b*": 23, "C*": 23}, "sunlight_absorbed_by_an_opaque_piece_percent": 24, "daylight_through_a_10_nm_film_percent": 42, "width_of_hyperbolic_range_eV": 0.0, "absorption_of_a_small_sphere_in_water_um2_per_um3": {"400 to 700 nm": 27, "700 to 1350 nm": 2.5}, "mean_interband_ε2_from_800_to_2500_nm": 23}, "ground_state": {"method": "r²SCAN", "program": "dft", "energy_above_hull_meV_per_atom": 54, "magnetic_order": "none"}, "notes_on_the_results": {"notes": ["The free electrons' plasma energy is 7.85 eV (7.9 across c and 7.8 along c). The mean ε₁ first rises through zero at 3.27 eV, but with an ε₂ of 7.5 that is too damped to count as a plasmon. The lowest zero that is sharp, or has little loss, is the plasmon at 17.96 eV.", "Up to 8 eV, the mean ε₂ of the transitions between bands has local peaks of 28 at 1.2 eV and 11 at 4.0 eV. It is already over 1 at 0.3 eV, the lowest energy that is looked at, so no onset is given. A clear window, in which it stays under 1 just above the plasmon, is looked for only where the plasmon lies under 5 eV.", "Between 0.5 and 5 eV, a small sphere of it in water absorbs with its most prominent peak at 2.92 eV, where its cross-section for each volume is 44 μm² per μm³ and ε is −2.2 + 6.8i. By 5 eV that cross-section has risen further, to 59. The sphere's plasmon needs ε₁ near −3.5 and a small ε₂."]}, "run_times": {"this_property": ["r²SCAN single point with independent-particle optics (16 atoms, 288 k-points, 193 bands, k·p interpolation between the k-points): 4.6 min on 4 vCPUs (Intel Xeon)."]}}